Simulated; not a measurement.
{"formula": "BaScBSe4", "space_group": "P2_1/m", "property": "dielectric response", "method": {"name": "r²SCAN perturbation theory, at 0 K", "program": "dft", "known_error": "In our tests against measurements, in r²SCAN, electronic permittivities over 5, in transition metals' compounds, were typically 16% too high (12 crystals)."}, "notes": ["In our tests on crystals that have gaps under 1.5 eV and no Pb or Bi, the electronic permittivity was up to 40% off.", "The indices and the reflectance, at normal incidence, hold well below the gap and above the vibrations, and the polarisability is by Clausius and Mossotti's relation. A single permittivity is a mean over directions, and the single index and the reflectance follow from the mean electronic permittivity. The principal indices are listed lowest first, and the birefringence is their spread.", "Tensors have x along a and y in the plane of a and b, and a Born tensor is that of the atom at its site's listed position, with a row for each direction of the field. An element's sites are numbered in the structure's order.", "The listed frequencies are harmonic, at Γ and transverse, with each degenerate set given once, and a negative one is imaginary. Stability away from Γ wasn't calculated.", "The remaining notes are on the crystal's structure and ground state.", "The gap in r²SCAN is typically 20 to 30% too narrow, by our tests."], "caution": "Some of these results are doubtful; see the notes after them.", "structure": {"cell": {"a": 6.288, "b": 6.702, "c": 8.496, "beta": 108.19}, "sites": [["Ba", "2e", 0.2374, 0.25, 0.4339], ["Sc", "2e", 0.2676, 0.25, 0.9458], ["B", "2e", 0.7139, 0.25, 0.8271], ["Se", "2e", 0.9008, 0.25, 0.6615], ["Se", "2e", 0.9251, 0.25, 0.0651], ["Se", "4f", 0.4979, 0.506, 0.2108]], "relaxed_in": "r²SCAN", "starting_structure": "a calculated one from the Alexandria database"}, "values": {"static_permittivity": null, "electronic_permittivity": 6.83, "ionic_permittivity": null, "refractive_index": 2.61, "principal_refractive_indices": [2.489, 2.651, 2.697], "birefringence": 0.208, "reflectance_below_the_gap": 0.199, "electronic_polarisability_Å3_per_formula_unit": 26.8, "static_permittivity_tensor": null, "electronic_permittivity_tensor": [[7.22, 0, -0.22], [0, 7.03, 0], [-0.22, 0, 6.24]], "born_charges_e": [{"site": "Ba", "mean": 3.08, "tensor": [[2.52, 0, -0.16], [0, 2.61, 0], [-0.23, 0, 4.11]]}, {"site": "Sc", "mean": 3.61, "tensor": [[4.56, 0, -0.33], [0, 3.67, 0], [-0.03, 0, 2.6]]}, {"site": "B", "mean": 1.52, "tensor": [[1.94, 0, 0.09], [0, 1.37, 0], [-0.28, 0, 1.24]]}, {"site": "Se1", "mean": -2.2, "tensor": [[-2.62, 0, 0.27], [0, -1.57, 0], [0.38, 0, -2.39]]}, {"site": "Se2", "mean": -2.17, "tensor": [[-2.44, 0, -0.21], [0, -1.95, 0], [-0.21, 0, -2.13]]}, {"site": "Se3", "mean": -1.92, "tensor": [[-1.98, -0.26, 0.17], [-0.26, -2.06, -0.2], [0.18, -0.11, -1.72]]}], "infrared_active_frequencies_cm-1": [-75, 64, 69, 95, 104, 119, 124, 147, 148, 164, 165, 185, 216, 237, 252, 532, 546, 593], "permittivity_that_each_adds": null, "other_optical_frequencies_cm-1": [38, 59, 74, 79, 89, 91, 100, 112, 120, 127, 131, 149, 171, 178, 186, 200, 230, 239, 527, 547, 589], "highest_polar_longitudinal_frequency_cm-1": 604}, "ground_state": {"method": "r²SCAN", "program": "dft", "energy_above_hull_meV_per_atom": 85, "magnetic_order": "none"}, "notes_on_the_results": {"notes": ["The least direct gap is only 1.48 eV in r²SCAN, whose gaps are usually too narrow, so the electronic permittivity and the figures that grow with it may be too large. In our tests r²SCAN's ε∞ was 7% above measurement in GaAs, but 29% in Cu₂O, whose band edge has d states.", "The static permittivity is too unsure to count as a result. A vibration at Γ is imaginary, at 75i cm⁻¹, so in r²SCAN the crystal would distort, unless zero-point motion or heat holds it. The ions' response holds only at a minimum. Moving the atoms along the vibration at 75i cm⁻¹ would lower the space group to P2_1. From the electrons and the real vibrations alone, the static permittivity would be 12.2 along b, and from 13.1 to 15.4 in the plane of a and c, with a mean of 13.6. That leaves out a polar vibration that came out imaginary or at zero, so a real crystal's value may be far higher for a field along that vibration's dipole.", "The lowest optical vibration's kinetic energy is 79% Se and 19% Sc, and the highest one's 93% B.", "By site, the lowest vibration's kinetic energy is 66% Se2, 19% Sc and 13% Se3.", "The structure's symmetry forbids piezoelectricity."]}, "run_times": {"this_property": ["r²SCAN DFPT Γ-point phonons, permittivity and Born charges with their ground state (14 atoms, 72 k-points, further k-points of its own for the field's response): 59 s on 16 vCPUs (AMD EPYC)."]}}